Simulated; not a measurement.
{"property": "the formation energy and dipole of a step, from a vicinal face", "crystal": "fcc Cu", "terrace": "(111)", "step": "the B step (close-packed, with a triangular microfacet)", "vicinal_face": "(553)", "PBEsol_sizes_ang": {"terraces' width": 9.47, "step's period": 2.52, "step's height": 2.06}, "series": ["The B step (close-packed, with a triangular microfacet) on Cu(111), by the terraces' width", "The B step (close-packed, with a triangular microfacet) between (111) terraces, on the (553) faces of fcc crystals, by the crystal"], "method": "Plane-wave PAW DFT in VASP 6.6.1, in r²SCAN+rVV10, PBEsol, RPBE and LDA, with the dataset Cu (made for PBE), a cutoff of 400 eV and 0.3 eV of first-order Methfessel–Paxton smearing, from which the energies are extrapolated to none. In rVV10, b is 11.95. PBEsol relaxed the atoms, keeping their symmetry, until no force passed 0.006 eV/Å, with rough real-space projectors and 39 k-points in the whole zone. Each method's energy is a single point on that structure, stretched to the method's own bulk lattice, on 156 k-points in PBEsol and as dense a mesh in the others. Each slab's energy includes a small correction for the truncation of its Ewald sum. The runs have no spin. There is no spin–orbit, zero-point or thermal term. No reconstruction was tried, though some real faces and edges have one.", "definitions": "A vicinal face is a regular staircase of terraces and steps, each one layer high. The step's energy is the face's energy less that of its terraces, for each period or length of step, so it includes the steps' interaction at this spacing. The terraces' part is read from a straight line through the energies of relaxed flat slabs of 4 to 13 layers, whose single points have 1936 k-points, at as many Cu atoms for the area projected on the terrace. That fit, and the mean that gives the terrace's work function, weight the thicker slabs more. The dipole is the fall in the work function from the flat terrace's, times the face's area for each period of step and the vacuum's permittivity, and is positive with its positive end outward. Each slab was cut from the bulk crystal with a centre of inversion, so that its two faces are alike, and no atom is held. Lengths are in Å, and atoms are listed from the outermost in. Neighbours are those within 3.03 Å as cut. An atom's move and the mean change in its distances to them are from the slab as cut. Its d centre is the mean energy of its filled d states, relative to the Fermi level.", "known_errors": "This method missed our check against 13 measured step energies, some of which are free energies at high temperature. r²SCAN+rVV10's median error was 17% (PBEsol 11%, LDA 14%, RPBE 41%), within our mark of 20%, but only 61% of clearly different pairs came in the right order, where we asked for 80%. Its eight values on Cu, Ag, Pt and Pb were all within 20%, and two on TiN(100) within 31%. On Nb(110) it was five times the measured value, whose surface probably held oxygen. Its dipoles were 28% under the measured one on Cu(111), and 76% under on Pt(111). In PBEsol tests, steps' energies on Cu(111), Cu(100), Ru(0001), Mo(110) and Ir(111) stayed within ±1.5% in slabs 16 to 24 Å thick. Al's were up to 17% higher at 18 Å than at 24 Å with a denser k-mesh and wider smearing, and their dipoles were up to 3.5 times as large, or of the other sign. From 24 to 36 Å, four of Al's then stayed within ±3%, though their dipoles still moved by 10 to 28%. One on Ir(110) varied by ±9% from 18 to 30 Å, one on Pb(100) by ±10% from 18 to 24 Å, and one on Pb(111) by ±13% from 18 to 36 Å. On wide terraces of Cu and Ag, a k-mesh 1.7 times as dense each way moved them by 1 to 3%. Relaxing in each method moved those on Cu, Ru, Mo and TiN(100) by at most 0.5%. None of 13 steps found a lower structure when shaken in a cell twice as long.", "step_energy_meV_per_period": {"r²SCAN+rVV10": 314, "PBEsol": 302, "RPBE": 224, "LDA": 326}, "step_energy_meV_per_ang": {"r²SCAN+rVV10": 124.2, "PBEsol": 119.7, "RPBE": 86.1, "LDA": 130.8}, "agreement": "The methods agree on its sign, and their range is 35% of their mean.", "changes_in_PBEsol's_energy_per_period_in_numerical_checks": {"a slab about 13 Å thick in place of 18": "+4 meV (1%)", "a k-mesh about 1.25 times as coarse each way": "+6 meV (2%)", "the two flat slabs of the nearest thicknesses in place of the line through all": "+0 meV (0%)"}, "vicinal_face's_surface_energy_J_per_m2": {"r²SCAN+rVV10": 1.986, "PBEsol": 1.774, "RPBE": 1.208, "LDA": 1.952}, "vicinal_face's_work_function_eV": {"r²SCAN+rVV10": 4.69, "PBEsol": 4.7, "RPBE": 4.37, "LDA": 4.97}, "step_dipole_debye_per_period": {"r²SCAN+rVV10": 0.151, "PBEsol": 0.141, "RPBE": 0.132, "LDA": 0.136}, "change_in_PBEsol's_dipole_on_the_thinner_slab": "+0.011 debye (8%)", "in_PBEsol": {"missing_neighbours_per_period_beyond_the_terraces'": 2.0, "estimate_from_the_terrace's_energy_and_square_roots_of_neighbour_counts_meV_per_period": 415, "fall_in_the_step's_energy_by_relaxation_meV_per_period": 43, "slab": {"face": "(553)", "atoms": {"Cu": 38}, "thickness_in_the_terrace's_layers": 8.8, "cell_ang": [[2.524, 0.0, 0.0], [1.262, 9.694, 0.0], [0.0, 0.0, 29.2]], "upper_face's_atoms_that_lack_neighbours": ["Cu at 0.63 0.69 23.08; 7 neighbours; moved by +0.00 -0.05 -0.12; bonds -1.8%; d centre -2.43 eV", "Cu at 3.16 8.28 22.69; 9 neighbours; moved by +0.00 -0.02 -0.05; bonds -0.7%; d centre -2.59 eV", "Cu at 1.89 6.17 22.23; 9 neighbours; moved by +0.00 +0.01 -0.03; bonds -0.6%; d centre -2.60 eV", "Cu at 0.63 4.05 21.81; 9 neighbours; moved by +0.00 +0.02 +0.01; bonds -0.5%; d centre -2.57 eV", "Cu at 1.89 1.94 21.38; 11 neighbours; moved by +0.00 +0.05 +0.04; bonds -0.2%; d centre -2.82 eV"]}}, "terrace's_surface_energy_J_per_m2": {"r²SCAN+rVV10": 1.822, "PBEsol": 1.613, "RPBE": 1.095, "LDA": 1.774}, "terrace's_work_function_eV": {"r²SCAN+rVV10": 4.92, "PBEsol": 4.92, "RPBE": 4.56, "LDA": 5.18}, "bulk_lattices_ang": {"r²SCAN+rVV10": {"a": 3.571}, "PBEsol": {"a": 3.57}, "RPBE": {"a": 3.677}, "LDA": {"a": 3.528}}, "run_times": ["r²SCAN+rVV10 fit of a bulk lattice, in VASP (1 atoms): 269 s on 16 vCPUs (AMD EPYC).", "PBEsol fit of a bulk lattice, in VASP (1 atoms): 50 s on 16 vCPUs (AMD EPYC).", "RPBE fit of a bulk lattice, in VASP (1 atoms): 55 s on 16 vCPUs (AMD EPYC).", "LDA fit of a bulk lattice, in VASP (1 atoms): 34 s on 16 vCPUs (AMD EPYC).", "PBEsol relaxation of a slab, in VASP (38 atoms): 505 s on 32 vCPUs (AMD EPYC).", "r²SCAN+rVV10 single point of a slab, in VASP (38 atoms): 1,973 s on 32 vCPUs (AMD EPYC).", "PBEsol relaxation of a slab, in VASP, 11 runs (4 to 27 atoms): 33 to 438 s each on 16 vCPUs (AMD EPYC, Intel Xeon).", "r²SCAN+rVV10 single point of a slab, in VASP, 10 runs (4 to 13 atoms): 182 to 1,030 s each on 16 vCPUs (AMD EPYC, Intel Xeon).", "PBEsol single point of a slab, in VASP, 2 runs (38 atoms): 954 to 1,136 s each on 32 vCPUs (AMD EPYC).", "PBEsol single point of a slab, in VASP, 11 runs (4 to 27 atoms): 43 to 1,140 s each on 16 vCPUs (AMD EPYC, Intel Xeon).", "RPBE single point of a slab, in VASP (38 atoms): 1,114 s on 32 vCPUs (AMD EPYC).", "RPBE single point of a slab, in VASP, 10 runs (4 to 13 atoms): 32 to 542 s each on 16 vCPUs (AMD EPYC, Intel Xeon).", "LDA single point of a slab, in VASP (38 atoms): 768 s on 32 vCPUs (AMD EPYC).", "LDA single point of a slab, in VASP, 10 runs (4 to 13 atoms): 43 to 362 s each on 16 vCPUs (AMD EPYC, Intel Xeon)."]}